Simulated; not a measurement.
{"step": "CH2NCH2* → CH2NCH* + H*", "face": "NiSi(111)", "about": "Part of a network of reactions for the thermal atomic layer deposition of NiSi on itself. The slab was cut from the crystal at rev-vdW-DF2's lattice (a = 5.156, b = 3.364, c = 5.600 Å), and is 8.2 Å thick, with its lowest 57% of atoms held and Ni and Si outermost. In rev-vdW-DF2 it had the lowest surface energy, by only 1 to 3%, of 39 endings of 9 low-index faces that aren't polar, each in its smallest cell, at chemical potentials midway between those of the film's equilibria with its two neighbouring solids. In rev-vdW-DF2's tests of this slab with Cl, CO and an adatom, a finer k-mesh than the energies' moved an energy of adsorption by up to 0.01 eV (0.8%), a wider cell (where the site was the same) by 0.009 eV (0.7%), and more held layers by 0.03 eV (2.3%), where the percentages are of those energies' mean size.", "method": "Plane-wave PAW DFT in our DFT code. rev-vdW-DF2 made the structures and vibrations, from starts that learned potentials proposed, and r²SCAN+rVV10, optB88-vdW and RPBE are single points on those structures. optB88-vdW is close kin to rev-vdW-DF2, so their agreement shows little, and RPBE has no dispersion, so it binds large fragments too weakly. A star marks what is adsorbed. Each fragment is alone in its cell on a clean face, where a film that grows is crowded and rough. Energies are electronic, with no zero-point energy unless they say so. The slab is Ni42Si48, with its lowest 51 atoms held, in a cell of 1.16 nm² by 25 Å, with a dipole correction. Its k-mesh is 2×2 shifted for structures and 3×3 shifted for energies, which are extrapolated from a Gaussian smearing of 0.2 eV. Each energy had a search for lower electronic states. rev-vdW-DF2's also tested for a magnet, and the other methods have spin only where it found one. Wavenumbers are with the slab held still, so by the reduced mass the stretch of a bond to one of its atoms is too low, by up to about half where that atom is much the lighter. Reactants and products are each at their lowest found, and apart, from runs that aren't among those timed here. Atoms count as bonded within 1.22 times the sum of their covalent radii plus 0.1 Å, and hollows of different stacking aren't told apart.", "search": "The learned potential PET-MAD began 18 scans and 40 guesses with the bonds half made, and refined the lowest, which it also tried at 24 other places. Another learned potential climbed from 32 copies of the lowest tops. DFT tried 3 of the lowest paths, and a lower one may exist. Moves between sites and conformers are taken to be faster than the step. One calculator jumped between all these structures, which is the likely cause of any warning on its trajectory's energy.", "known_errors": ["Against 15 barriers of small molecules on Ru, Rh, Ir and NiAl, derived from measurements (three are those of functionals that match molecular beams, one of them RPBE), the mean absolute error was 0.41 eV (46% of the mean size) in rev-vdW-DF2, 0.50 (55%) in r²SCAN+rVV10, 0.35 (39%) in optB88-vdW and 0.16 (18%) in RPBE. On average rev-vdW-DF2 put the 7 from the gas 0.56 eV (77%) too low, the 5 splittings on the surface 0.29 eV (31%) too low and the 3 recombinations 0.28 eV (22%) too high. In rev-vdW-DF2, 29 differences between them of over 0.2 eV (0.87 on average) were 58% off, and 86% had the right sign. So rev-vdW-DF2 missed our pass mark (0.2 eV and 25%, with differences under 50% off and 85% right in sign). RPBE met it. Trends between faces are barely tested. No measured case had a halogen, a precursor or a large ligand, or was on Mo or a silicide.", "A random 162 steps were searched again on PET-MAD alone, about three times as hard and from another seed. In rev-vdW-DF2 its top was over 0.1 eV lower (about 14% of a typical barrier) in 24, and that much higher in 11. Only 10 of the lower ones were converged saddles that lead to the products, and those were at most 0.5 eV lower.", "As a test of the program alone, VASP made r²SCAN+rVV10 single points on the same structures for 1099 steps of smaller fragments without spin. Its barriers differed from our DFT code's by a mean 0.004 eV (0.6% of their mean size), and by at most 0.03."], "outcome": "The top is a saddle that was converged on DFT's forces, with a negative curvature along its mode. DFT relaxations from its two sides gave the structures before and after it. Those could stop at 0.05 eV/Å, so either may be a shelf and no true minimum.", "top_above_the_reactants_eV": {"rev-vdW-DF2": 1.24, "r²SCAN+rVV10": 1.27, "optB88-vdW": 1.32, "RPBE": 1.3, "range": "0.08 eV, 6% of their mean size (0.08 eV without RPBE)"}, "reaction_energy_eV": {"rev-vdW-DF2": 0.15, "r²SCAN+rVV10": 0.05, "optB88-vdW": 0.15, "RPBE": 0.25, "range": "0.20 eV, 133% of their mean size (0.10 eV without RPBE)", "signs": "agree"}, "rates": {"about": "By transition-state theory, at kT/h over the highest in free energy of the top and the two sides, with no tunnelling, diffusion or count of equivalent paths. Where two fragments meet, a constant is per site, and is to be multiplied by both coverages. The adsorbate's atoms vibrate harmonically on a rigid slab, with imaginary modes and those under 50 cm⁻¹ raised to that, which understates the entropy of what is loosely bound.", "°C": [200, 300, 400], "forward": {"rev-vdW-DF2_zero_point_change_to_the_top_eV": -0.22, "rev-vdW-DF2_prefactor_over_the_top_at_300_°C_per_s": "8.6e+12", "log10_rate_constant_per_s": {"rev-vdW-DF2": [2.0, 3.9, 5.4], "r²SCAN+rVV10": [1.6, 3.7, 5.1], "optB88-vdW": [1.1, 3.2, 4.7], "RPBE": [1.3, 3.4, 4.9], "range": [0.9, 0.7, 0.7], "range_without_RPBE": [0.9, 0.7, 0.7]}}, "backward": {"rev-vdW-DF2_zero_point_change_to_the_top_eV": -0.09, "rev-vdW-DF2_prefactor_over_the_top_at_300_°C_per_s": "9.0e+12", "log10_rate_constant_per_s": {"rev-vdW-DF2": [2.2, 4.1, 5.5], "r²SCAN+rVV10": [0.9, 3.1, 4.6], "optB88-vdW": [1.3, 3.4, 4.9], "RPBE": [2.6, 4.5, 5.8], "range": [1.7, 1.4, 1.2], "range_without_RPBE": [1.3, 1.0, 0.9]}}}, "in_rev-vdW-DF2": {"apart": {"CH2NCH2*": "C to 1 Si (×2); N to 1 Si", "CH2NCH*": "C to 1 Ni and 1 Si; N to 1 Si; C to 1 Si", "H*": "H to 1 Si"}, "along_the_path": {"before": {"eV_against_the_top_on_the_structures_mesh": -1.24, "parting_C1–H2_Å": 1.1, "bonded": "C to 1 Si (×2); N to 1 Si"}, "top": {"eV_against_the_top_on_the_structures_mesh": 0.0, "parting_C1–H2_Å": 1.76, "bonded": "C to 1 Si (×2); H to 1 Ni; N to 1 Si"}, "after": {"eV_against_the_top_on_the_structures_mesh": -0.33, "parting_C1–H2_Å": 2.62, "bonded": "C to 1 Si (×2); H to 1 Ni and 1 Si; N to 1 Si"}}, "at_the_top": {"bonds_to_the_slab_Å": {"C1–Si(s)": [1.87], "H2–Ni(s)": [1.69], "N4–Si(s)": [1.81], "C5–Si(s)": [1.99]}, "own_bonds_Å": {"C1–H3": 1.1, "C1–N4": 1.39, "N4–C5": 1.45, "C5–H6": 1.1, "C5–H7": 1.1}, "bader_charge_e": -1.92, "bader_charges_e": {"C1": -0.34, "H2": -0.13, "H3": 0.05, "N4": -1.37, "C5": -0.21, "H6": 0.04, "H7": 0.04}, "work_function_eV": {"clean": 4.92, "with_it": 4.52}, "d_band_centre_of_the_bonded_atoms_when_clean_eV": -1.9, "largest_move_of_a_slab_atom_Å": 0.71, "wavenumbers_cm-1": "743i 215 262 398 420 488 524 571 678 733 753 807 941 1077 1127 1199 1227 1398 2943 2958 3023", "structure_Å": "C1 0.00 0.00 1.19; H2 -1.58 -0.10 0.43; H3 0.03 -0.50 2.17; N4 0.05 1.39 1.21; C5 1.23 2.06 1.71; H6 1.70 1.49 2.53; H7 1.02 3.09 2.03; Si(s) 0.84 -0.78 -0.30; Ni(s) -2.86 0.55 -0.47; Si(s) -0.68 1.95 -0.36; Si(s) 2.34 2.11 0.07"}}, "run_times": ["a search for a fragment's poses with the learned potential PET-MAD (97 atoms): 601 s on 16 vCPUs (AMD EPYC).", "a search for a step's saddles with the learned potential PET-MAD (97 atoms): 1,024 s on 16 vCPUs (AMD EPYC).", "rev-vdW-DF2 search for a saddle and its ends in our DFT code, with the learned potential PET-MAD choosing the steps, 2 runs (97 atoms): 493 to 756 s each on 16 vCPUs (AMD EPYC).", "rev-vdW-DF2 relaxation of a slab in our DFT code (90 atoms): 40 s on 16 vCPUs (AMD EPYC).", "rev-vdW-DF2 single point on a slab in our DFT code, with a search for lower electronic states, 3 runs (90 to 97 atoms): 27 to 328 s each on 16 vCPUs (AMD EPYC).", "r²SCAN+rVV10 single point on a slab in our DFT code, with a search for lower electronic states, 2 runs (90 to 97 atoms): 126 to 236 s each on 16 vCPUs (AMD EPYC).", "optB88-vdW single point on a slab in our DFT code, with a search for lower electronic states, 2 runs (90 to 97 atoms): 44 to 83 s each on 16 vCPUs (AMD EPYC).", "RPBE single point on a slab in our DFT code, with a search for lower electronic states, 2 runs (90 to 97 atoms): 29 to 88 s each on 16 vCPUs (AMD EPYC).", "searches for saddles and their ends with a learned potential, and not DFT (97 atoms): 25 s on one shared H100.", "rev-vdW-DF2 force constants of an adsorbate by finite differences in our DFT code, 2 runs (97 atoms): 389 to 390 s each on 16 vCPUs (AMD EPYC)."]}